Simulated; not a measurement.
{"formula": "Mg3PtAl3Si2", "space_group": "P-62m", "property": "optical response and colour of a metal", "method": {"name": "r²SCAN", "program": "dft", "known_error": "In our tests on 21 metals, its reflectance near 633 nm missed the measured one by 4 percentage points in the median, but by 19 to 28 in copper, TiN and AuAl₂, and in an earlier test by 38 in VN."}, "notes": ["The spectrum is that of independent particles, without local fields or spin–orbit coupling. The free electrons' damping isn't calculated, but taken as 0.1 eV. The transitions between bands are smeared by 0.1 eV, and their lifetimes, which would smooth peaks and dips, are left out.", "A reflectance is a flat surface's at normal incidence, and the colour is that of its mirror reflection in daylight. They and ε are means over polarisations. The film is free-standing and has that mean ε, and the sunlight is AM1.5G. The sphere is far smaller than the wavelength, and a value for a range is a mean over photon energy. The dip is the lowest clear local minimum from 390 to 750 nm, and its place is only rough.", "The lowest plasmon is taken as the first energy at which ε₁ rises through zero with an ε₂ under 2, or under 5 if that zero is sharp. The strongest peak of energy loss can lie far higher. Over 8 eV ε₁ often grazes zero, so the plasmon can be many eV wide, and another zero could have counted. Its energy hasn't been tested against measurement."], "values": {"unscreened_plasma_energy_of_free_electrons_eV": 4.39, "least_unscreened_plasma_energy_over_polarisations_eV": 3.91, "polarisation_of_plasmon_and_onset": "along c", "lowest_plasmon_eV": 16.57, "interband_onset_eV": null, "reflectance_percent": {"450 nm": 53, "550 nm": 58, "633 nm": 60, "650 nm": 59}, "permittivity_at_633_nm": {"ε1": 13, "ε2": 34}, "dip_in_reflectance": {"wavelength_nm": 480, "reflectance_percent": 52}, "interband_ε2": {"0.5 eV": 4.0, "0.75 eV": 15, "1 eV": 19, "1.25 eV": 15, "1.5 eV": 21, "2 eV": 34, "3 eV": 29, "5 eV": 7.7}, "colour_CIELAB": {"L*": 81, "a*": 3, "b*": 4, "C*": 5}, "sunlight_absorbed_by_an_opaque_piece_percent": 45, "daylight_through_a_10_nm_film_percent": 15, "width_of_hyperbolic_range_eV": 0.0, "absorption_of_a_small_sphere_in_water_um2_per_um3": {"400 to 700 nm": 9.0, "700 to 1350 nm": 3.9}, "mean_interband_ε2_from_800_to_2500_nm": 16}, "structure": {"cell": {"a": 6.689, "c": 3.978}, "sites": [["Mg", "3f", 0.405, 0, 0], ["Pt", "1a", 0, 0, 0], ["Al", "3g", 0.7525, 0, 0.5], ["Si", "2d", "1/3", "2/3", 0.5]], "relaxed_in": "r²SCAN", "starting_structure": "a calculated one from the Alexandria database"}, "ground_state": {"method": "r²SCAN", "program": "dft", "energy_above_hull_meV_per_atom": 0, "magnetic_order": "none"}, "notes_on_the_results": {"notes": ["The free electrons' plasma energy is 4.39 eV (3.9 across c and 5.2 along c). The plasmon is given for light polarised along c, where the crystal conducts best. That polarisation's ε₁ first rises through zero at 0.95 eV, but with an ε₂ of 16 that is too damped to count as a plasmon. The lowest zero that is sharp, or has little loss, is the plasmon at 16.57 eV.", "Up to 8 eV, the mean ε₂ of the transitions between bands has local peaks of 34 at 2.0 eV and 30 at 3.1 eV. For light polarised along c, the ε₂ of the transitions between bands is already over 1 at 0.3 eV, the lowest energy that is looked at, so no onset is given. A clear window, in which it stays under 1 just above the plasmon, is looked for only where the plasmon lies under 5 eV.", "At 633 nm, by axis, ε is 23 + 36i across c and −6.1 + 30i along c. Depending on the polarisation, it reflects 58% across c and 64% along c, a contrast of 5 points by the unrounded values.", "Between 0.5 and 5 eV, a small sphere of it in water absorbs with its most prominent peak at 1.14 eV, where its cross-section for each volume is 5.0 μm² per μm³ and ε is 3.1 + 12i for the polarisation that absorbs most. By 5 eV that cross-section has risen further, to 58. The sphere's plasmon needs ε₁ near −3.5 and a small ε₂.", "From 1.88 eV to 2.33 eV, ε₁ is negative for one polarisation and positive for another, and that is the widest of several such stretches. But to count as hyperbolic it has to be larger in size than ε₂ in both, and no such range is 0.05 eV wide. Within that stretch it comes nearest at 2.08 eV, where ε is 14 + 40i across c and −7.4 + 22i along c."]}, "run_times": {"this_property": ["r²SCAN single point with independent-particle optics (9 atoms, 539 k-points, 51 empty bands): 14 min on 4 vCPUs (AMD EPYC)."]}}